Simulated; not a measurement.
{"property": "XPS core-level shifts at a defect", "host": "wurtzite GaN", "formula": "GaN", "space_group": "P6_3mc", "defect": "Cd on a site of Ga next to an interstitial Li", "symbol": "Cd_Ga–Li_i(0)", "charge": 0, "series": ["Core-level shifts of Li in wurtzite GaN", "Core-level shifts of Cd in wurtzite GaN", "Core-level shifts of the host's atoms around a guest on a site of Ga next to an interstitial Li in wurtzite GaN"], "method": "Every value is calculated by DFT, and not measured, in the plane-wave PAW program VASP 6.6.1. The cell has 156 sites, on a lattice from r²SCAN in our DFT code, with one mean-value k-point, a cutoff of 410 eV, a finer grid for the density than usual and the PAW files Cd, Ga_d_GW, Li_GW and N. The start is the lowest state of this charge in an earlier search of many sites, shapes and spins, in r²SCAN and HSE06. Its relaxation is in the meta-GGA r²SCAN, as a closed shell. That state's bonds, charges and core levels are used to choose at most three atoms, within 5.5 Å of the defect. On that structure, r²SCAN, the screened hybrid HSE06 and the GGA PBEsol give each one's binding energy as the difference of two total energies (ΔSCF), without and with a whole core hole. Its electron leaves the cell, the valence electrons relax, and the atoms and the other core electrons are held. The hole has no spin, and there is no spin–orbit coupling. Such an energy holds a constant of the PAW file, so only its shift is given, from a reference in the same supercell. Our own code aligns each cell with the perfect one by its far atoms' core levels, and takes out the potential of a charged defect's images, as Kumagai and Oba's point charges (Phys. Rev. B 89, 195205) in the crystal's calculated static permittivity. Bader charges are from critic2, with the smooth valence density summed in the whole density's basins, so they can differ from all-electron ones. The warm-ups start from neutral atoms' density, which in a charged cell draws a harmless warning from VASP's mixer (BRMIX).", "definitions": "A positive shift is to a higher binding energy. It's that between two peaks of one sample, with one Fermi level, in the limit of few defects. A defect that moves the Fermi level also moves all the peaks together, which isn't counted. A charged defect's own potential is counted, with no screening by free carriers or by a nearby defect of the other sign. The initial-state part is from the Kohn–Sham core level in the ground state, and the screening part is the rest, which is negative where the electrons screen the hole better than at the reference. The final state is the one that an SCF with a closed shell reached, and there are no satellites, widths or intensities. Few atoms lie beside a dilute defect, so a shift doesn't show that its peak could be seen. A small v is a vacancy.", "lab_check": "This method missed its lab check, whose mark was a mean miss of 25%. On 36 shifts of a host's atom with one or two known bonds changed, r²SCAN's mean miss was 0.63 eV, or 56% of the measured shifts' mean size (59% in HSE06 and 52% in PBEsol). Of the 34 that were measured at 0.3 eV or more, it gave 33 the right sign and 1 almost no shift, but it gave the smaller shift of Si–H in silicon the wrong sign. All are lines of O, C, Si, Ge or As, so no metal's line was checked, and none was measured at a lone defect in a bulk crystal. They are of the same bond at a surface, at an interface or in a film, where its strain, screening and charge differ. Our shift was too large in 13 of the 14 where our defect was charged (mostly O–H), and too small in 15 of the 22 where it was neutral. On 6 shifts between two forms of a guest, mostly in heavily doped or implanted samples, r²SCAN's mean miss was 2.55 eV (89%), with every sign right. Most of that miss is from two shifts in SiO₂ between forms of opposite charge, which it made about 2.5 times too large.", "known_error": "In our tests in r²SCAN, a cell about twice as large moved 35 shifts at 16 charged defects by a mean 0.02 eV (1.5% of their mean size) and at most 0.08, and 12 shifts at 6 neutral ones by a mean 0.04 eV (6%) and at most 0.15, at a deep defect in silicon. A cutoff of 600 eV with harder PAW files for the light elements moved 20 shifts by a mean 0.01 eV (0.7%). Like atoms' core levels in the perfect cells differ by up to 0.04 eV, and mostly by under 0.01, so a shift of under 0.1 eV means little. Searching 61 defects again, with three times the random moves, found a lower state at 7 of their 183 stable charges (4%).", "lines": [{"line": "Li 1s", "atom": "Li1", "which": "the defect's own Li", "neighbours_in_r²SCAN": "3 N at 1.95 to 1.97 Å, 5 Ga at 2.35 to 2.39 Å and 1 Cd at 2.40 Å", "Bader_charge_in_r²SCAN_e": 0.81, "against": "the line of Li_Ga(-2) in the same crystal", "shift_eV": {"r²SCAN": 3.42, "HSE06": 3.46, "PBEsol": 3.2}, "agreement_between_methods": "The three methods agree on the sign. They span 0.26 eV, or 8% of their mean size.", "parts_in_r²SCAN_eV": {"initial_state": 3.86, "screening": -0.44}, "alignment_and_images_included_in_r²SCAN_eV": 0.75, "reference_sites_in_r²SCAN": [{"neighbours": "4 N at 2.03 to 2.04 Å", "Bader_charge_e": 0.83}]}, {"line": "Cd 3d", "atom": "Cd2", "which": "the defect's own Cd", "neighbours_in_r²SCAN": "4 N at 2.13 to 2.25 Å and 1 Li at 2.40 Å", "Bader_charge_in_r²SCAN_e": 0.95, "against": "the line of Cd_Ga(-1) in the same crystal", "shift_eV": {"r²SCAN": 0.72, "HSE06": 0.73, "PBEsol": 0.69}, "agreement_between_methods": "The three methods agree on the sign. They span 0.04 eV, or 6% of their mean size.", "parts_in_r²SCAN_eV": {"initial_state": 0.76, "screening": -0.04}, "alignment_and_images_included_in_r²SCAN_eV": 0.34, "reference_sites_in_r²SCAN": [{"neighbours": "4 N at 2.18 Å", "Bader_charge_e": 0.98}]}, {"line": "N 1s", "atom": "N3", "which": "the N whose bonds the defect changes most, or one of several such, which is on or near a site of its own, 1.9 Å from the nearest part of the defect", "neighbours_in_r²SCAN": "3 Ga at 1.93 to 1.95 Å, 1 Li at 1.95 Å and 1 Cd at 2.25 Å", "Bader_charge_in_r²SCAN_e": -1.64, "against": "the line of N in the perfect crystal", "shift_eV": {"r²SCAN": -0.36, "HSE06": -0.35, "PBEsol": -0.34}, "agreement_between_methods": "The three methods agree on the sign. They span 0.02 eV, or 6% of their mean size.", "parts_in_r²SCAN_eV": {"initial_state": -0.31, "screening": -0.05}, "alignment_and_images_included_in_r²SCAN_eV": 0.0, "reference_sites_in_r²SCAN": [{"neighbours": "4 Ga at 1.95 Å", "Bader_charge_e": -1.61}]}], "structure_in_r²SCAN": {"shape": "One Li lies between the sites, with 3 N at 1.95 to 1.97 Å, 5 Ga at 2.35 to 2.39 Å and 1 Cd at 2.40 Å. One Cd lies on a 4-fold site of Ga, with 4 N at 2.13 to 2.25 Å and 1 Li at 2.40 Å. Those two atoms are 2.40 Å apart.", "largest_force_eV_per_Å": 0.03, "triplet_above_the_closed_shell_at_this_structure_and_k_point_eV": 3.08, "nearest_and_most_shifted_atoms": {"columns": "atom, x, y and z (Å from the defect's middle), Bader charge (e), and initial-state shift (eV; Cd 3d, Ga 2p, Li 1s and N 1s) from its own site in the perfect crystal, or for one of the defect's own atoms from its reference", "rows": ["Li1 -0.834 0.483 -0.712 +0.81 +3.86", "Cd2 0.834 -0.483 0.712 +0.95 +0.76", "N3 -1.052 -1.367 -0.140 -1.64 -0.31", "N4 0.661 1.594 -0.138 -1.64 -0.31", "N5 -2.446 1.414 -0.064 -1.66 +0.28", "N6 0.702 -0.408 2.841 -1.58 -0.52", "N7 2.531 -1.460 -0.139 -1.58 -0.61", "Ga8 0.775 1.506 -2.079 +1.58 +0.17", "Ga9 -0.918 -1.421 -2.081 +1.58 +0.17", "Ga10 -2.542 1.468 -2.065 +1.57 +0.33", "Ga11 -0.884 2.456 0.640 +1.58 +0.13", "Ga12 -2.572 -0.462 0.637 +1.58 +0.13", "N13 0.691 -0.398 -2.611 -1.62 +0.21", "N14 -0.899 2.352 -2.651 -1.62 +0.14", "N15 -2.487 -0.395 -2.654 -1.62 +0.14", "Ga16 2.315 -1.338 3.248 +1.61 -0.15", "Ga17 2.336 -3.199 0.588 +1.62 -0.20"]}, "references": {"Cd_Ga(-1)": "One Cd lies on a 4-fold site of Ga, with 4 N at 2.18 Å.", "Li_Ga(-2)": "One Li lies on a 4-fold site of Ga, with 4 N at 2.03 to 2.04 Å."}, "primitive_cell_Å": ["3.1839 0.0000 0.0000", "-1.5920 2.7574 0.0000", "0.0000 0.0000 5.1846"], "supercell_matrix": [[3, -1, 1], [-2, -3, 2], [1, -2, -2]], "nearest_image_Å": 12.6}, "run_times": ["r²SCAN relaxation in VASP, with core levels and a triplet's single point, 3 runs (156 to 157 atoms): 1,032 to 1,542 s each on 16 vCPUs (AMD EPYC, Intel Xeon).", "r²SCAN relaxation of the perfect cell in VASP, with core levels (156 atoms): 701 s on 16 vCPUs (AMD EPYC).", "r²SCAN single point in VASP, and its Bader charges in critic2, 4 runs (156 to 157 atoms): 462 to 605 s each on 16 vCPUs (AMD EPYC, Intel Xeon).", "r²SCAN single points without a core hole and with each, in VASP, from a semilocal warm-up, 4 runs (156 to 157 atoms): 727 to 1,515 s each on 16 vCPUs (AMD EPYC, Intel Xeon).", "HSE06 single point without a core hole, in VASP, from a semilocal warm-up, 4 runs (156 to 157 atoms): 2,176 to 3,305 s each on 16 vCPUs (AMD EPYC).", "HSE06 single point with a core hole, in VASP, from a semilocal warm-up, 6 runs (156 to 157 atoms): 1,786 to 2,499 s each on 16 vCPUs (AMD EPYC, Intel Xeon).", "PBEsol single points without a core hole and with each, in VASP, from a semilocal warm-up, 4 runs (156 to 157 atoms): 472 to 1,223 s each on 16 vCPUs (AMD EPYC, Intel Xeon).", "PBEsol single point without a core hole, in VASP, from a semilocal warm-up (156 atoms): 181 s on 16 vCPUs (Intel Xeon)."]}